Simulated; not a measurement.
{"formula": "GaSe", "space_group": "P6_3/mmc", "property": "point defect", "of": {"defect": "P on Se's site"}, "method": {"name": "HSE06 supercell at one k-point, with the atoms held where r²SCAN+rVV10 left them after a search in PBEsol, and corrected for its size", "program": "VASP 6.6.1, with our DFT code for the band gap and the permittivities, and pydefect 0.10.1 for the correction", "known_error": "Only two deep acceptors' levels were checked, which were 0.06 and 0.13 eV deeper than measured."}, "notes": ["Charges from +1 to −1 were calculated, in a supercell of 56 atoms whose images lie 9.9 Å apart. There, at one mean-value k-point, away from Γ, VASP relaxed seven defect structures with PBEsol, and then, with r²SCAN+rVV10, the best at each charge that the defect held. A relaxation stops, often at its first step in the second functional, once it is predicted to gain under 4 meV more in the first or 8 meV in the second, and that gain is counted. One that runs out of steps may have up to 50 meV left. The size correction (after Kumagai and Oba) uses a static permittivity of 6.0 to 10.3 by axis.", "Only the nearest neighbours are listed, so longer bonds may be left out.", "The remaining notes are on the crystal's structure and ground state.", "The gap in r²SCAN+rVV10 is typically 20 to 30% too narrow, by our tests."], "caution": "Some of these results are doubtful; see the notes after them.", "structure": {"cell": {"a": 3.754, "c": 16.115}, "sites": [["Ga", "4f", "1/3", "2/3", 0.1745], ["Se", "4f", "1/3", "2/3", 0.6027]], "relaxed_in": "r²SCAN+rVV10", "starting_structure": "a measured one from the Crystallography Open Database"}, "values": {"host_band_gap_eV": 1.88, "stable_charges": [0, -1], "transition_levels": [{"charges": "0/-1", "above_valence_band_eV": null, "below_conduction_band_eV": null}]}, "ground_state": {"method": "r²SCAN+rVV10", "program": "our DFT code", "energy_above_hull_meV_per_atom": 0, "magnetic_order": "none"}, "notes_on_the_results": {"notes": ["VASP then ran HSE06 on two of the defect's structures and on the perfect cell, with the atoms held. Those are the states that were stable in r²SCAN or might become so, and the hybrid hasn't tested any other charge. The valence-band top is the perfect cell's highest level, moved by r²SCAN's step from its k-point to the true top, and the gap of 1.9 eV is HSE06's by our DFT code.", "A carrier that is widely spread in r²SCAN isn't shown to be localised in the hybrid. In so small a cell its exchange with itself and the size correction then make its level too deep, so that isn't settled. In our tests such acceptors came out 0.15 to 0.35 eV deeper than measured.", "As the Fermi level rises through the gap, the defect's charge goes from 0 to −1. (0/−1) isn't settled, and came out 0.19 eV above the valence-band top and 1.69 eV below the conduction-band bottom. No positive state was found to be stable in the gap.", "Counting from the valence-band top, the study from r²SCAN+rVV10's energies, in the same gap, has (0/−1) shallow, about 0.063 eV from the valence-band top by a hydrogen-like model.", "At a charge of −1, it has 3 Ga at 2.33 Å, where Se had 3 Ga at 2.46 Å. At a charge of 0, with one unpaired electron and 36% of the atoms' spin on one P, it has 3 Ga at 2.32 Å, where Se had 3 Ga at 2.46 Å."]}, "run_times": {"this_property": ["Our DFT code, r²SCAN single point, 2 runs (8 atoms): 7 s (72 k-points) and 7 s (300 k-points) on 4 vCPUs (AMD EPYC).", "Our DFT code, r²SCAN single point with band energies, 3 runs (8 atoms): from 6 s (72 k-points, bands at 8 k-points) to 11 s (72 k-points, bands at 56 k-points) on 4 vCPUs (AMD EPYC), summing to 23 s.", "Our DFT code, HSE06 single point with band energies (8 atoms, 98 k-points, bands at 3 k-points): 51 s on 16 vCPUs (AMD EPYC).", "Our DFT code, r²SCAN DFPT Γ-point phonons, permittivity and Born charges with their ground state (8 atoms, 128 k-points, 432-point k-mesh for the density and further k-points of its own for the field's response): 32 s on 16 vCPUs (AMD EPYC).", "pydefect, finite-size charge corrections, 7 runs: 2 to 3 s each on 4 vCPUs (AMD EPYC), summing to 17 s.", "Its runs, timed or not, include those on the perfect crystal, and the semilocal search for the defect's structures."]}}